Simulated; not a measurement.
{"formula": "Sc3Sn", "space_group": "Pm-3m", "property": "magnetic ground state among collinear orders", "method": {"name": "r²SCAN", "program": "dft", "known_error": "On metals with no moment on V to Ni or in an f shell in our tests, it told rightly whether a magnet has a net moment or is an antiferromagnet in 4 of 7, gave moments to 7 of 18 that have no magnetic order, and made weak magnets' moments several times too large. Its competing phases and elements may have used any of our builds. Put on one zero, their energies agreed within 0.13 meV per atom in nine of ten, but about one magnetic run in fifty ended in another state."}, "notes": ["The moments are spins alone, and a site's is that within a sphere whose radius is about 0.4 of its atom's shortest bond.", "The values with spin–orbit coupling rest on a further run, with no atom moved and the spins started along c. All the others leave it out.", "The polarisation is averaged over about 0.1 eV.", "r²SCAN can give a metal moments that are too large, or that the real one lacks, and can choose the wrong order."], "caution": "Some of these results are doubtful; see the notes after them.", "values": {"magnetic_order": "ferromagnetic", "kind_of_order_is_decided_in_this_method": true, "net_moment_μB_per_formula_unit": 2.67, "magnetisation_T": 0.34, "site_moments_μB": {"Sc": 0.65, "Sn": -0.07}, "spin_polarisation_at_fermi_level_percent": 55, "with_spin_orbit": {"sizes_of_spin_moments_μB": {"Sc": 0.65}, "net_spin_moment_μB_per_formula_unit": 2.65}, "without_it_on_the_same_k_points": {"sizes_of_spin_moments_μB": {"Sc": 0.65}, "net_spin_moment_μB_per_formula_unit": 2.65}, "list_of_orders": [{"order": "parallel spins", "energy_meV_per_magnetic_atom": 0}, {"order": "spins opposed in 1/4 of the Sc–Sc pairs at 3.19 Å and half at 4.52 Å", "energy_meV_per_magnetic_atom": 38}, {"order": "spins opposed in 1/3 of the Sc–Sc pairs at 3.19 Å and 1/3 at 4.52 Å (0.2 to 0.7 μB on Sc)", "energy_meV_per_magnetic_atom": 47}, {"order": "spins opposed in 1/3 of the Sc–Sc pairs at 4.52 Å (0.7 μB on only 1/3 of the Sc)", "energy_meV_per_magnetic_atom": 50}]}, "structure": {"cell": {"a": 4.516}, "sites": [["Sc", "3c", 0, 0.5, 0.5], ["Sn", "1a", 0, 0, 0]], "relaxed_in": "r²SCAN", "starting_structure": "a calculated one from the Materials Project"}, "ground_state": {"method": "r²SCAN", "program": "dft", "energy_above_hull_meV_per_atom": 7}, "notes_on_the_results": {"notes": ["By their coarse meshes of k-points, the list's energies can be several meV off.", "The crystal lies 7 meV per atom above another structure of this formula, one from the Materials Project in space group P6_3/mmc.", "This is the lowest state found from seven collinear starts. The list's distances and energies, per Sc, are from rougher runs with fewer k-points, on the structure relaxed from parallel spins. With the two compared states relaxed and with the full k-points, the best other state of short period (spins opposed in 1/3 of the pairs at 3.19 Å and 1/3 at 4.52 Å) lies 43 meV per Sc higher. An order that turns over less often, as with two layers up and two down, or unevenly, as with one spin in four, lies closer to parallel spins, at +33 meV per Sc with the full k-points, but isn't counted as the best other state. The list leaves out the state without moments, which lies at +111."]}}